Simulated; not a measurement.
{"formula": "CoPdIrO6", "space_group": "P-31c", "property": "electric field gradients and quadrupole couplings", "method": {"name": "r²SCAN+U (U = 2.3 eV on Co)", "program": "dft", "known_error": "These runs use the DFT code's usual PAW data, as the ground state did."}, "notes": ["The gradients are for atoms at rest. Vzz is the tensor's principal value of largest size. A coupling is the size of eQVzz/h, for the isotope's tabulated quadrupole moment Q (Stone, IAEA, INDC(NDS)-0833, 2021).", "Spin–orbit coupling is left out, which can move the gradients at and beside Ir. In our tests it moved some heavy elements' by next to nothing, and Bi's in Bi₂Se₃ by over half.", "The gradients are those of the magnetic state, whose order, uneven filling of the orbitals or slight distortion can give a site a gradient or an asymmetry that the structure's symmetry forbids. Where it makes a site's atoms differ, the largest is given. An NQR line leaves out the hyperfine field of that order, which would split it.", "The gradient at Ir depends on how its open d shell is filled, which spin–orbit coupling, left out here, can change. In our tests on four salts of Fe with nearly degenerate d orbitals, the splittings were mostly 1.6 to 3 times too large.", "The remaining notes are on the crystal's structure and ground state.", "The magnetic orders were compared without spin–orbit coupling, which is strong on Ir, and can change which is lowest.", "r²SCAN+U can choose the wrong magnetic order, or give one to a crystal that really has none."], "caution": "Some of these results are doubtful; see the notes after them.", "structure": {"cell": {"a": 5.067, "c": 8.695}, "sites": [["Co", "2b", 0, 0, 0], ["Pd", "2c", "1/3", "2/3", 0.25], ["Ir", "2d", "2/3", "1/3", 0.25], ["O", "12i", 0.0092, 0.3534, 0.6283]], "relaxed_in": "r²SCAN+U (U = 2.3 eV on Co)", "starting_structure": "a calculated one from the Alexandria database"}, "values": {"sites": {"Co": {"Vzz_1e21_V_per_m2": 10.1, "asymmetry": 0.0, "isotope": "59Co", "quadrupole_coupling_size_MHz": 103, "highest_NQR_line_MHz": 22.1}, "Pd": {"Vzz_1e21_V_per_m2": null}, "Ir": {"Vzz_1e21_V_per_m2": 7.3, "asymmetry": 0.0, "Vzz_axis": "along c", "isotope": "191Ir", "quadrupole_coupling_size_MHz": 144, "highest_NQR_line_MHz": 72.0}, "O": {"Vzz_1e21_V_per_m2": -9.99, "asymmetry": 0.4, "isotope": "17O", "quadrupole_coupling_size_MHz": 6.19, "highest_NQR_line_MHz": 1.8}}}, "ground_state": {"method": "r²SCAN+U", "program": "dft", "energy_above_hull_meV_per_atom": 84, "magnetic_order": "ferrimagnetic", "kind_of_order_is_decided_in_this_method": false}, "notes_on_the_results": {"notes": ["In 10²¹ V/m², Vzz comes out as −0.51 (asymmetry 0.00) at Pd. That isn't given as a value, since it's what is left of large parts that cancel, on which our codes have disagreed.", "By Löwdin's projections in the DFT code, Ir's d orbitals hold 6.61 electrons, and dxy + dx²−y² − (dxz + dyz)/2 − dz² is −0.01, with z along the axis of Vzz. These counts move charge from anions to cations, so they compare only between sites with like neighbours, and to about 0.03 electron. A positive imbalance makes Vzz more positive, but uneven p orbitals, which aren't counted, often outweigh it.", "The gradient at Ir is less sure than the known error says.", "At Co and O, a coarser mesh of k-points may change the gradient by up to a quarter, or by 0.04 × 10²¹ V/m² where it is small.", "The remaining notes are on the crystal's structure and ground state.", "The Co and Ir ions lie on a symmetry axis and, by a rough count from the net moment, may have their d level partly filled, and no run started from a Jahn–Teller distortion that alternates from ion to ion. So r²SCAN+U could have missed a gap that needs such a distortion, or an order of the orbitals or charges.", "The electrons with a U may settle in several states, and this is the lowest that a search found in this cell.", "The crystal comes out as a metal with its U, which suits insulators: a U favours moments, and an order of charges or orbitals that would open a gap can be missed."]}, "run_times": {"this_property": ["r²SCAN+U single point with electric field gradients (18 atoms, 1,296 k-points, spin-polarised): 1.7 min on 16 vCPUs (Intel Xeon).", "r²SCAN+U single point with electric field gradients on a coarser k-mesh as a check (18 atoms, 600 k-points, spin-polarised): 2.2 min on 4 vCPUs (Intel Xeon).", "r²SCAN+U single point (18 atoms, 600 k-points, spin-polarised): 48 s on 16 vCPUs (Intel Xeon).", "Together these used 49 vCPU-minutes."]}}